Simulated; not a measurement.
{"material": "amorphous TiO₂", "defect": "Lu in place of Ti", "method": "These results are calculated by density functional theory, in the hybrid HSE06 unless a key names another functional. The film is modelled by 6 periodic cells, with no surface, which were chosen from 8 for a low energy and a wide gap. First the learned potential PET-MAD-S 1.6 quenched them from the melt at about 50 K/ps, with springs to keep hot anions from pairing. r²SCAN then aged each by keeping whichever of over 100 local disturbances lowered it, and r²SCAN+rVV10 relaxed it to zero stress. Plain r²SCAN then relaxed its atoms once more. Each site is a random Ti atom of a cell. The film only relaxes about the defect, and isn't melted or annealed with it, so an impurity that was there during growth may be bonded otherwise. Our plane-wave PAW DFT code relaxed each charge at fixed volume and spin, first in r²SCAN (500 eV) from distorted starts and from the neighbouring charges' structures, and then in HSE06 (450 eV) from the best of those, at Γ. Spin–orbit coupling and zero-point motion are left out. Charged cells have Kumagai and Oba's correction, and vertical levels that of Gake et al., both in our own code, with the film's dielectric constants from perturbation theory in r²SCAN, at Γ in one to three of its cells.", "known_error": "In our tests, mostly on vacancies, H and main-group guests in oxides and nitrides, a site's thermodynamic level in HSE06 moved by 0.05 eV in VASP at the same structures (root mean square), by 0.2 in a cell four times as large, and by 0.2 with 60% more starts, which moved a mean of six sites by 0.1. Most hardly moved, and a few by 1 eV or more. Those starts moved HSE06's vertical levels by 0.4 eV, and formation energies in both HSE06 and r²SCAN by 0.2, apart from two sites in Si₃N₄. Where we compared them, HSE06's gaps of such cells lay from about 1.5 eV under measured ones (SiO₂ and AlN) to about 1 over (Nb₂O₅), so whether a level near an edge is in a real film's gap isn't settled.", "check_against_measurements": "In HSE06, eleven vertical levels in amorphous oxides were 0.9 eV from measured absorption, photoemission and detrapping energies (root mean square), which misses our bar of 0.6, though an absorption also has the attraction that these leave out. The error in a change was 1.2 eV, against 2.1 for predicting none. HSE06's thermodynamic levels in two silicate glasses failed against redox potentials in melts: under 80% of pairs were in order, and changes were worse than predicting none. A melt compensates each charge and these cells don't, and the errors follow the defect's charge, by about 1 eV for each unit.", "definitions": "A level is the Fermi level at which two relaxed charges are equal in energy, whatever barrier lies between them. A vertical level keeps the atoms of its first charge, and has no attraction between electron and hole. Each method's edges are its own highest filled and lowest empty levels of the same cell with nothing added. They can be tail states, and they and the film's own traps can lie on the miscoordinated atoms that a fast quench leaves. U is the level at which a charge gains an electron less that at which it loses one. It is given only at sites where every carrier is on or beside the defect, and the spin on the Lu changes in both steps with no bond between anions made or broken, so its mean needn't be the difference of the mean levels. A carrier counts as spread if under about half of it lies in a sphere of 15 atoms' volume. So small a cell can't hold a shallow, hydrogen-like state. A state with no unpaired electron is spin-restricted. Each method has its own state of each charge, which is the lowest that it found, except that one with a spread carrier has to be 0.7 eV lower to count, and one with a carrier trapped elsewhere 0.5 eV. Charges that weren't tried can be lower, as the film itself can trap further carriers. A bond is any contact within 0.45 Å of the covalent radii's sum that no third atom bridges at over 80°. Formation energies have the Fermi level at the method's own valence edge, and exchange atoms with hcp Lu and ω-Ti. They leave out what the glass itself gained, where undoing the defect shows a gain. If the Lu held all the change, its formal valence would be the charge plus 4.", "charges_tried": ["0", "−1"], "sites": 6, "levels": [{"charges": "0/−1", "above_valence_edge_in_hse06_ev": {"mean": 1.1, "standard_deviation": 0.27, "sites": 6}, "below_conduction_edge_in_hse06_ev": {"mean": 3.14, "standard_deviation": 0.3, "sites": 6}, "above_valence_edge_by_site_in_hse06_ev": [1.09, 0.71, 1.04, 1.35, 0.98, 1.46], "above_valence_edge_where_all_carriers_are_on_or_beside_the_defect_in_hse06_ev": {"mean": 1.06, "standard_deviation": 0.27, "sites": 5}, "above_valence_edge_in_r2scan_ev": {"mean": 0.32, "standard_deviation": 0.25, "sites": 6}, "notes_on_hse06": ["At 5 of the 6 sites the spin changes on the atoms beside the Lu, and hardly on the Lu itself.", "At 1 of the 6 sites a carrier lies mainly on the film's atoms beyond the defect's first neighbours at charge 0, in a trap that the film has anyway or that the defect made."]}], "vertical_levels": [{"from_charge": "0", "to_charge": "−1", "above_valence_edge_in_hse06_ev": {"mean": 2.66, "standard_deviation": 0.35, "sites": 5}, "below_conduction_edge_in_hse06_ev": {"mean": 1.58, "standard_deviation": 0.38, "sites": 5}, "above_valence_edge_by_site_in_hse06_ev": [2.71, 2.18, 2.69, null, 2.57, 3.16], "notes_on_hse06": ["At 1 of the 6 sites there is no value, as a carrier lay away from the defect, the orbital nearest the gap wasn't the defect's, the changed state wasn't found on it, or a calculation failed. The mean leaves such sites out."]}], "states_in_hse06": [{"charge": "0", "sites_by_where_its_carriers_lie": {"on or beside the defect": 5, "some trapped elsewhere in the film": 1}, "sites_where_it_is_the_lowest_of_the_charges_tried_somewhere_in_the_gap": 6, "sites_by_unpaired_electrons": {"1": 6}, "sites_by_element_with_most_spin": {"O": 6}, "the_guests_spin_and_bonds_are_of": "the 5 of these sites with no carrier elsewhere", "spin_on_the_added_Lu_where_the_state_has_unpaired_electrons": {"mean": 0.0, "standard_deviation": 0.0, "sites": 5}, "bonds_of_the_added_Lu": {"O": {"mean_number": 6.0, "mean_length_angstrom": 2.23}}, "formation_energy_in_r2scan_ev": {"mean": 1.15, "standard_deviation": 0.65, "sites": 6}}, {"charge": "−1", "sites_where_it_is_the_lowest_of_the_charges_tried_somewhere_in_the_gap": 6, "sites_by_unpaired_electrons": {"0": 6}, "bonds_of_the_added_Lu": {"O": {"mean_number": 6.2, "mean_length_angstrom": 2.23}}, "formation_energy_in_r2scan_ev": {"mean": 1.47, "standard_deviation": 0.45, "sites": 6}}], "film": {"cells": 6, "atoms_in_a_cell": {"O": 72, "Ti": 36}, "atoms_of_all_its_cells_by_number_of_bonds_in_r2scan": {"O": {"2": 92, "3": 292, "4": 48}, "Ti": {"4": 3, "5": 57, "6": 137, "7": 19}}, "density_in_r2scan_rvv10_g_per_cm3": 3.85, "static_dielectric_constant_in_r2scan": 33.0, "electronic_dielectric_constant_in_r2scan": 5.6, "gap_in_hse06_ev": 4.24, "gap_in_r2scan_ev": 2.98, "cells_found_to_trap_one_hole_stably_with_nothing_added_in_hse06": "6 of 6", "level_of_that_hole_above_valence_edge_in_hse06_ev": {"mean": 1.12, "standard_deviation": 0.08, "sites": 6}, "cells_found_to_trap_one_electron_stably_with_nothing_added_in_hse06": "6 of 6", "level_of_that_electron_above_valence_edge_in_hse06_ev": {"mean": 3.54, "standard_deviation": 0.08, "sites": 6}}, "run_times": ["a batch of r²SCAN relaxations in our DFT code, 56 runs (108 atoms): 12 to 577 s each on 16 vCPUs (AMD EPYC).", "a batch of HSE06 relaxations in our DFT code, 28 runs (108 atoms): 41 to 1,460 s each on 16 vCPUs (AMD EPYC).", "a batch of HSE06 single points in our DFT code, 5 runs (108 atoms): 37 to 56 s each on 16 vCPUs (AMD EPYC)."]}